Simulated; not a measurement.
{"formula": "WOF4", "space_group": "I4", "property": "spontaneous polarisation and its reversal", "method": {"name": "r²SCAN+rVV10, by the Berry phase along a path from a relaxed non-polar structure, at 0 K", "program": "The DFT code, with our own scripts for that structure, the path, the branch and the barrier", "known_error": "In our tests on 22 ferroelectric phases, the polarisation at 0 K was typically 28% from the one measured at finite temperature and usually too high, by half or more in all five with barriers under 5 meV per atom. At worst it was 6.6 times the measured one in SrBi₂Ta₂O₉ and 3.5 times in Sn₂P₂S₆, or 1.9 and 2.3 times other published values, which we took up only after seeing those misses. No measurement tests the barrier or the field."}, "notes": ["The polarisation is the change from the reference, a non-polar structure halfway to the reversed crystal, on the one branch that the Berry phase follows over 5 points of a path from there to the crystal, which are interpolated and not relaxed. It is the charge that this route carries, and one that moves other atoms, or turns whole molecules, can give another size or the opposite sign.", "The reference was relaxed with its symmetry held, and is given with its own axes, origin and order of sites.", "The shifts of the crystal's sites run from the reference to the crystal, and are measured from the mean of the F atoms.", "The reference is the top of the path. Another route could be easier.", "The ideal field comes from the path's steepest slope of the energy against the polarisation, with the whole crystal turning over at once. Real crystals switch at far lower fields, by moving the walls between domains, if they don't break down first.", "The search went on to far references, which take a large shear, or a shift of over 1.2 Å for some atom or 0.56 Å as a root mean square.", "References were sought only in the crystal's primitive cell. An antipolar order that needs a larger cell wasn't tried, and could lie far lower, even below the crystal.", "The values leave out spin–orbit coupling.", "The remaining notes are on the crystal's structure and ground state.", "In a wide-gap oxide of Ti, V, Nb, Ta, Mo or W, the gap in r²SCAN+rVV10 is typically 0 to 15% below the measured edge of absorption, by our tests.", "With spin–orbit coupling a gap in r²SCAN+rVV10 is usually too narrow, so it needn't be nearer the real one than the gap without."], "values": {"spontaneous_polarisation_μC_per_cm2": 54.2, "switching_barrier_upper_bound_meV_per_atom": 37.2, "polar_well_depth_upper_bound_meV_per_atom": 37.2, "ideal_switching_field_upper_bound_MV_per_cm": 13.4, "its_components_along_the_axes_μC_per_cm2": {"c": 54.2}, "quanta_between_branches_μC_per_cm2": {"c": 80.3}, "shifts_along_the_polarisation_Å": {"W": 0.32, "O": 0.06, "F": 0.0}, "reference_band_gap_eV": 3.83, "reference_energy_above_the_crystal_meV_per_atom": 37.2, "reference_structure": {"space_group": "I4/m", "cell": {"a": 6.444, "c": 3.765}, "sites": [["W", "2a", 0, 0, 0], ["O", "2b", 0, 0, 0.5], ["F", "8h", 0.0858, 0.2734, 0]]}}, "structure": {"cell": {"a": 6.317, "c": 3.955}, "sites": [["W", "2a", 0, 0, 0], ["O", "2a", 0, 0, 0.4346], ["F", "8c", 0.0857, 0.2746, 0.9186]], "relaxed_in": "r²SCAN+rVV10", "starting_structure": "a calculated one from the Materials Project"}, "ground_state": {"method": "r²SCAN+rVV10", "program": "dft", "energy_above_hull_meV_per_atom": 0, "magnetic_order": "none"}, "notes_on_the_results": {"notes": ["The path has a gap at every point that was calculated.", "A far one, in space group I422, lies 1099 meV per atom above the crystal. It gives no polarisation, since it has no gap, or one under 0.15 eV, in r²SCAN+rVV10 (whose gaps are usually too narrow)."]}, "run_times": {"this_property": ["r²SCAN+rVV10 relaxation, 3 runs (6 atoms): from 9 s (108 k-points, 8 steps) to 12 s (720 k-points, 5 steps) on 4 vCPUs (AMD EPYC), summing to 30 s.", "r²SCAN+rVV10 relaxation (6 atoms, 500 k-points, 2 steps): 4 s on 16 vCPUs (AMD EPYC).", "r²SCAN+rVV10 single point with band energies, 2 runs (6 atoms, 108 k-points): 6 s (bands at 15 k-points) and 8 s (bands at 114 k-points) on 4 vCPUs (AMD EPYC).", "r²SCAN+rVV10 single point with Berry-phase polarisation, 5 runs (6 atoms, 7×7×7 k-mesh): 6 to 9 s each on 4 vCPUs (AMD EPYC), summing to 37 s.", "r²SCAN+rVV10 single point (6 atoms, 13×13×13 k-mesh): 11 s on 4 vCPUs (AMD EPYC).", "Together these used 7.2 vCPU-minutes."]}}